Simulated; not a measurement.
{"material": "P4/mmm TiAl(110) on Fm-3m Cu(100)", "family": "joints between two conductors", "design": {"substrate": "Cu", "film": "TiAl", "fit": 1}, "method": "One abrupt interface between two stoichiometric slabs in vacuum, at 0 K, with the film strained to the substrate. Each crystal was relaxed beforehand in r²SCAN+rVV10 in VASP. The learned potential PET-MAD ranked its faces and endings, and with D3 chose the arrangement, and but for a ferromagnet set the film's thinning and inner displacements and each slab's far face, which DFT holds as they are. r²SCAN+rVV10 in our DFT code (PAW, 480 eV, dipole correction) relaxed up to 6 Å on each side of the interface, and the same atoms of each slab alone, for up to three pairs of endings. The values are those of the pair with the highest work of separation less what its two cuts cost in the potential.", "check_against_measurements": {"summary": "The works were compared with published values for 30 pairs. The 6 pairs of solid elements, whose values rest on estimated surface energies, were 0.27 J/m² off (root mean square), but the 24 of a metal on a carbide, nitride or boride, mostly measured as liquid drops and then raised by 28% (the median by which the solid metals' calculated surface energies exceed their liquids' measured surface tensions), were 1.3 J/m² too high on average, and their differences hardly beat predicting none (1.15 against 1.26 J/m²). The work functions of 41 faces, nearly all of elements, were 0.31 eV off, and 0.11 eV too low on average. Works between other compounds, and the distance, are unchecked. About a fifth of the library was added after this comparison: most of its magnets, ordered alloys and semimetals, every crystal of over 24 atoms, and those with Pr, Nd or a noble gas.", "properties": {"work of separation": {"bar": "missed, with an error in a change of 1.18 J/m², against a bar of 0.45 and 1.44 for predicting no change", "least_change_taken_as_resolved": "1.45 J/m²"}, "contact potential": {"bar": "missed, with an error in a change of 0.41 eV, against a bar of 0.30 and 0.82 for predicting no change", "least_change_taken_as_resolved": "0.45 eV"}}}, "warnings": ["Nothing tests whether the two crystals would react, or whether this interface could be grown. Other faces, endings or oxygen contents can give very different values."], "substrate": {"formula": "Cu", "space_group": "Fm-3m", "lattice_lengths_A": [3.569, 3.569, 3.569], "face": "(100)", "cells_in_the_ending": 1, "outer_planes_before_relaxing": "Cu, Cu at 1.8 Å", "bare_work_function_eV": 4.6}, "film": {"formula": "TiAl", "space_group": "P4/mmm", "lattice_lengths_A": [2.806, 2.806, 4.061], "face": "(110)", "cells_in_the_ending": 1, "outer_planes_before_relaxing": "TiAl, TiAl at 2.0 Å", "bare_work_function_eV": 4.23}, "fit": "2 cells of TiAl(110) on 5 of Cu(100), with [1-11] along [01-3], in 31.9 Å² and 59 atoms; the film is strained by +0.6% and −1.7% in the plane and +0.8% along its normal", "values": {"work_of_separation_J_per_m2": 3.18, "shortest_distance_across_A": 2.41, "contact_potential_eV": -0.37}, "standard_errors": {}, "definitions": {"work_of_separation_J_per_m2": "The energy to part the interface into two relaxed slabs, with the film still strained.", "shortest_distance_across_A": "The shortest distance between an atom of the substrate and one of the film.", "contact_potential_eV": "The film's work function less the substrate's, on the bare faces that join."}, "search": ["the learned potential PET-MAD, with D3's dispersion, relaxed 32 placings, and has a work of separation of 3.57 J/m² for this one", "TiAl ends, before relaxing and in one cell of its face, in TiAl, TiAl at 2.0 Å"], "other_endings": [], "bonding": "shortest distance across 2.41 Å (Al–Cu, the film's atom first); contacts within 1.17 times their covalent radii and 0.7 Å of both atoms' shortest: Al–Cu 18.8 per nm² at 2.41–2.72 Å, Ti–Cu 25.1 per nm² at 2.50–3.10 Å", "structure": {"cell_A": [[2.524, 5.048, 0.0], [-5.048, 2.524, 0.0], [0.0, 0.0, 35.84]], "symbols": "Cu Cu Cu Cu Cu Cu Cu Cu Cu Cu Cu Cu Cu Cu Cu Cu Cu Cu Cu Cu Cu Cu Cu Cu Cu Cu Cu Cu Cu Cu Cu Cu Cu Cu Cu Ti Al Ti Al Ti Al Ti Al Ti Al Ti Al Ti Al Ti Al Ti Al Ti Al Ti Al Ti Al", "substrate_atoms": 35, "positions_from_the_learned_potential_A": [[-2.52, 2.52, 6.64], [-1.26, 3.78, 8.36], [-2.52, 2.52, 10.13], [-1.26, 3.79, 11.89], [-2.52, 2.52, 13.63], [-1.29, 3.79, 15.42], [-2.59, 2.49, 17.12], [-2.52, 5.05, 6.64], [-1.26, 6.31, 8.36], [-2.52, 5.05, 10.13], [-1.26, 6.31, 11.89], [-2.52, 5.05, 13.61], [-1.29, 6.28, 15.37], [-2.52, 5.05, 17.35], [-2.52, 7.57, 6.64], [-3.79, 3.78, 8.36], [-5.05, 2.52, 10.13], [-3.79, 3.79, 11.89], [-0.0, 0.01, 13.64], [-3.76, 3.82, 15.37], [-4.99, 2.56, 17.11], [0.0, 2.52, 6.64], [1.26, 3.78, 8.36], [0.0, 2.52, 10.13], [1.26, 3.79, 11.89], [-0.0, 2.54, 13.65], [1.28, 3.78, 15.41], [-0.02, 2.56, 17.15], [0.0, 5.05, 6.64], [-1.26, 1.26, 8.36], [0.0, 5.05, 10.13], [-1.26, 1.26, 11.89], [0.0, 5.04, 13.65], [-1.27, 1.27, 15.4], [0.02, 5.02, 17.15], [-2.52, 5.05, 29.2], [0.01, 3.79, 29.2], [1.9, 4.42, 27.21], [-0.62, 5.68, 27.25], [-2.51, 5.05, 25.23], [-3.78, 2.53, 25.24], [1.89, 4.42, 23.26], [-0.63, 5.7, 23.25], [-2.52, 5.05, 21.24], [-3.78, 2.53, 21.27], [1.51, 4.26, 19.22], [-0.76, 6.06, 19.18], [-1.26, 1.27, 29.2], [-3.78, 2.53, 29.2], [-1.89, 3.16, 27.21], [0.64, 1.9, 27.25], [-1.25, 1.27, 25.23], [0.01, 3.79, 25.24], [-1.87, 3.16, 23.26], [0.64, 1.89, 23.25], [-1.25, 1.27, 21.25], [0.0, 3.8, 21.38], [-1.49, 3.31, 19.22], [-4.27, 4.03, 19.16]], "relaxed_positions_A": [[-2.52, 2.52, 6.64], [-1.26, 3.78, 8.36], [-2.52, 2.52, 10.13], [-1.26, 3.79, 11.89], [-2.52, 2.52, 13.67], [-1.29, 3.79, 15.46], [-2.59, 2.48, 17.17], [-2.52, 5.05, 6.64], [-1.26, 6.31, 8.36], [-2.52, 5.05, 10.13], [-1.26, 6.31, 11.89], [-2.52, 5.05, 13.64], [-1.29, 6.28, 15.41], [-2.52, 5.05, 17.4], [-2.52, 7.57, 6.64], [-3.79, 3.78, 8.36], [-5.05, 2.52, 10.13], [-3.79, 3.79, 11.89], [-0.0, 0.01, 13.67], [-3.76, 3.82, 15.41], [-4.99, 2.57, 17.16], [0.0, 2.52, 6.64], [1.26, 3.78, 8.36], [0.0, 2.52, 10.13], [1.26, 3.79, 11.89], [-0.0, 2.53, 13.68], [1.29, 3.78, 15.46], [-0.02, 2.56, 17.2], [0.0, 5.05, 6.64], [-1.26, 1.26, 8.36], [0.0, 5.05, 10.13], [-1.26, 1.26, 11.89], [0.0, 5.04, 13.68], [-1.26, 1.26, 15.44], [0.02, 5.01, 17.2], [-2.52, 5.05, 29.28], [0.0, 3.79, 29.28], [1.9, 4.42, 27.3], [-0.63, 5.68, 27.34], [-2.52, 5.05, 25.31], [-3.78, 2.53, 25.32], [1.86, 4.41, 23.34], [-0.63, 5.7, 23.31], [-2.52, 5.05, 21.3], [-3.78, 2.53, 21.33], [1.52, 4.28, 19.27], [-0.77, 6.06, 19.23], [-1.26, 1.26, 29.28], [-3.78, 2.53, 29.28], [-1.89, 3.16, 27.3], [0.64, 1.9, 27.34], [-1.25, 1.27, 25.31], [0.0, 3.79, 25.32], [-1.85, 3.17, 23.34], [0.64, 1.88, 23.32], [-1.25, 1.27, 21.3], [0.01, 3.79, 21.43], [-1.5, 3.29, 19.27], [-4.26, 4.04, 19.22]], "largest_force_eV_per_A": 0.018}, "run_times": ["structure search with the learned potential PET-MAD and D3 (59 atoms): 84 s on 16 vCPUs (AMD EPYC).", "r²SCAN+rVV10 relaxation of a slab in our DFT code, 3 runs (24 to 59 atoms): 24 to 119 s each on 16 vCPUs (AMD EPYC).", "r²SCAN+rVV10 single point of a slab in our DFT code, 3 runs (24 to 59 atoms): 31 to 397 s each on 16 vCPUs (AMD EPYC, Intel Xeon)."]}